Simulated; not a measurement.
{"formula": "La2CuAu3Al4", "space_group": "P-4m2", "property": "plasma frequency and Fermi velocity", "method": {"name": "r²SCAN", "program": "The DFT code and BoltzTraP2 26.3.1", "known_error": "In our tests on 28 metals, its plasma frequencies missed the measured ones by 13% in the median and were mostly too high, most of all in the magnets Fe and FeSn, at 1.7 and 2.6 times the measured."}, "notes": ["BoltzTraP2 interpolated the bands from 1650 irreducible k-points. The sums over the Fermi surface are at 300 K, without spin–orbit coupling. The plasma frequency is Drude's, unscreened. All electrons are taken to have one mean free path λ, which isn't calculated. Correlations that make electrons heavier are left out."], "values": {"plasma_frequency_eV": 4.67, "rms_fermi_velocity_1e5_m_per_s": 5.51, "resistivity_times_mean_free_path_1e-16_ohm_m2": 13.4, "lowest_plasma_frequency_eV": 3.46, "highest_plasma_frequency_eV": 5.17, "resistivity_times_mean_free_path_along_best_axis_1e-16_ohm_m2": 11.1, "resistivity_times_mean_free_path_along_worst_axis_1e-16_ohm_m2": 22.9}, "structure": {"cell": {"a": 4.408, "c": 10.468}, "sites": [["La", "2g", 0, 0.5, 0.2453], ["Cu", "1a", 0, 0, 0], ["Au", "1b", 0.5, 0.5, 0], ["Au", "2g", 0, 0.5, 0.632], ["Al", "1c", 0.5, 0.5, 0.5], ["Al", "1d", 0, 0, 0.5], ["Al", "2g", 0, 0.5, 0.8768]], "relaxed_in": "r²SCAN", "starting_structure": "a calculated one from the Alexandria database"}, "ground_state": {"method": "r²SCAN", "program": "dft", "energy_above_hull_meV_per_atom": 3, "magnetic_order": "none"}, "notes_on_the_results": {"notes": ["The plasma frequency is 5.17 eV in the ab plane and 3.46 along c, with a root mean square of 4.67. On their own k-mesh, these sums have 0.56 states per eV and atom at the Fermi level.", "The resistivity times λ is 11.1 × 10⁻¹⁶ Ω m² in the ab plane and 22.9 along c, with a harmonic mean of 13.4."]}, "run_times": {"this_property": ["r²SCAN single point with band energies (10 atoms, 256 k-points, bands at 50 k-points): 26 s on 4 vCPUs (AMD EPYC).", "r²SCAN single point with band energies, 9 runs (10 atoms, 256 k-points): from 13 s (bands at 105 k-points) to 38 s (bands at 825 k-points) on 16 vCPUs (AMD EPYC), summing to 3.7 min.", "BoltzTraP2, band interpolation and Boltzmann transport, 5 runs (10 atoms, 7 bands): from 5 s (50 irreducible k-points) to 23 s (1,650 irreducible k-points) on 4 vCPUs (AMD EPYC), summing to 54 s.", "Together these used 64 vCPU-minutes."]}}